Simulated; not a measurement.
{"formula": "IrGeAs", "space_group": "P2_1/c", "property": "Mössbauer parameters", "of": {"nucleus": "193Ir"}, "method": {"name": "r²SCAN", "program": "dft", "known_error": "These runs use's own PAW data, which differ from the ground state's."}, "notes": ["Spin–orbit coupling is left out, which can move the gradients at and beside Ir. In our tests it moved some heavy elements' by next to nothing, and Bi's in Bi₂Se₃ by over half."], "caution": "The crystal's structure or ground state is in some doubt; see the notes after the results.", "values": {"sites": {"Ir": {"isomer_shift_mm_per_s": -0.39, "quadrupole_splitting_mm_per_s": 5.56, "Vzz_1e21_V_per_m2": 33.7, "asymmetry": 0.66, "Vzz_axis": "along a"}}}, "structure": {"cell": {"a": 5.891, "b": 6.265, "c": 6.275, "beta": 117.96}, "sites": [["Ir", "4e", 0.2455, 0.0024, 0.4988], ["Ge", "4e", 0.3347, 0.6404, 0.6702], ["As", "4e", 0.168, 0.1262, 0.837]], "relaxed_in": "r²SCAN", "starting_structure": "a calculated one from the Alexandria database"}, "ground_state": {"method": "r²SCAN", "program": "dft", "energy_above_hull_meV_per_atom": 6, "magnetic_order": "none"}, "notes_on_the_results": {"notes": ["The parameters are for atoms at rest. Velocities are for the γ ray of 73 keV. The splitting has the sign of eQVzz, for the ground level's tabulated quadrupole moment Q of +751 mb (Stone, IAEA, INDC(NDS)-0833, 2021).", "By Löwdin's projections in the DFT code, Ir's d orbitals hold 7.98 electrons, and dxy + dx²−y² − (dxz + dyz)/2 − dz² is +0.16, with z along the axis of Vzz. These counts move charge from anions to cations, so they compare only between sites with like neighbours, and to about 0.03 electron. A positive imbalance makes Vzz more positive, but uneven p orbitals, which aren't counted, often outweigh it.", "The isomer shift is against Ir metal, from the density at the nucleus by a straight line that is fitted to the measured shifts of 7 sites. So few sites make the known error itself unsure, and five of them are complex ions, which we calculated in salts of our own choice.", "The remaining notes are on the crystal's structure and ground state.", "The ground state's bands, in r²SCAN, touch or overlap only slightly, and that functional can close a real gap."]}, "run_times": {"this_property": ["r²SCAN single point with electric field gradients (12 atoms, 900 k-points): 24 s on 16 vCPUs (Intel Xeon).", "r²SCAN single point with electric field gradients on a coarser k-mesh as a check (12 atoms, 448 k-points): 56 s on 4 vCPUs (Intel Xeon).", "r²SCAN single point (12 atoms, 448 k-points): 25 s on 16 vCPUs (AMD EPYC).", "Together these used 17 vCPU-minutes."]}}